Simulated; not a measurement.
{"material": "amorphous Al₄₈Ba₂₄Si₁₇Ca₁₁ oxide", "family": "silicate glasses and oxynitrides", "design": {"base": "Al", "second": "Si", "second_percent": 17, "third": "Ba", "third_percent": 24, "fourth": "Ca", "fourth_percent": 11, "nitrogen": 0}, "nominal_atomic_percent": {"Al": 19.92, "Ba": 9.96, "Ca": 4.56, "O": 58.51, "Si": 7.05}, "method": "One cell of this glass, which learned potentials quenched from the melt and DFT then relaxed. One cell's values scatter about the glass's. Springs kept the hot anions from pairing. So fast a quench leaves more disorder than a real glass has, and the composition may really crystallise or unmix. VASP then calculated the cells in r²SCAN+rVV10 at one k-point, without spin. A cell counts as relaxed if no force is over 0.15 eV/Å. A learned potential proposes how the ions follow a strain or a field, and directions in which it slides are pinned. That can leave one cell's modulus a fifth too high. The moduli are Voigt's averages, an upper bound. Neighbours are counted within 1.32 times the cation's usual distance to its three nearest anions, and their means are over the cations. The mean bond length averages each kind of bond's median. The formation energy is from the elements' crystals and molecules, whose runs had their own cutoff and k-meshes, with no correction. The electrons' responses are plain r²SCAN's. The spectrum is of independent electrons on a finer mesh, with the empty bands raised by HSE06's shift. Tauc's line is fitted where α is 30,000 to 200,000 per cm, and no gap is given where it ends well below the cells' lowest transitions. The index is at 633 nm, from ε∞ in a finite field, with that spectrum's dispersion.", "check_against_measurements": {"summary": "Against measurements on dense films and bulk glasses of oxides and oxynitrides, this method's mean error, and its root-mean-square error in a change, were: density 1% low and 5% (45 cases); Young's modulus 18% low and 21% (29 cases); index 1% high and 3% (34 cases); dielectric constant κ 3% low and 37% (76 cases); Tauc gap 13% low and 23% (31 cases, and 1 with no value). Over amorphous materials of all sorts, they were 1% high and 2% for 50 bond lengths, and 1% high and 13% for 53 coordination numbers. No formation energy or thermal conductivity was compared.", "properties": {"density": {"bar": "met", "least_change_taken_as_resolved": "12%"}, "Young's modulus": {"bar": "missed, with an error in a change of 21% (23% among films), against a bar of 11% and 64% for predicting no change", "least_change_taken_as_resolved": "26%"}, "refractive index": {"bar": "missed, with an error in a change of 4.1% among films, against a bar of 3.5% and 19% for predicting no change", "least_change_taken_as_resolved": "7%"}, "dielectric constant κ": {"bar": "missed, with an error in a change of 37% (45% among films), against a bar of 15% and 90% for predicting no change", "least_change_taken_as_resolved": "57%"}, "Tauc gap": {"bar": "missed, with an error in a change of 23%, against a bar of 9% and 39% for predicting no change", "least_change_taken_as_resolved": "26%"}, "mean bond length": {"bar": "missed, with an error in a change of 2.7% among films, against a bar of 2% and 22% for predicting no change", "least_change_taken_as_resolved": "4%"}, "mean coordination number": {"bar": "missed, with an error in a change of 13% (15% among films), against a bar of 10% and 69% for predicting no change", "least_change_taken_as_resolved": "17%"}}}, "atoms_in_the_cell": {"Al": 20, "Ba": 10, "Ca": 4, "O": 58, "Si": 7}, "density_g_per_cm3": 3.571, "youngs_modulus_gpa": 64.507, "mean_coordination": 5.098, "mean_bond_length_angstrom": 2.201, "formation_energy_ev_per_atom": -3.222, "static_dielectric_constant": 8.934, "refractive_index": 1.659, "tauc_gap_ev": 5.626, "bulk_modulus_gpa": 53.478, "shear_modulus_gpa": 24.83, "electronic_dielectric_constant": 2.704, "hse06_gap_between_levels_at_gamma_ev": 5.15, "failures": [], "structure_from_the_learned_potential": {"cubic_cell_side_angstrom": 11.411, "positions_angstrom": {"Al": [[2.458, 7.557, 1.575], [10.487, 9.557, 6.368], [7.709, 8.284, 5.635], [10.218, 10.304, 9.653], [5.657, 0.262, 10.835], [6.09, 11.047, 5.201], [8.228, 3.504, 0.595], [0.952, 9.757, 3.06], [4.599, 3.501, 2.98], [9.189, 1.997, 3.26], [6.453, 0.84, 2.395], [0.011, 0.871, 4.704], [5.455, 0.389, 7.602], [0.97, 6.024, 10.884], [10.94, 8.409, 0.893], [2.63, 5.8, 6.823], [3.41, 1.883, 9.326], [4.928, 3.184, 0.322], [2.01, 4.421, 1.755], [1.998, 3.29, 4.637]], "Ba": [[0.438, 6.368, 4.102], [2.238, 0.048, 6.73], [8.948, 1.157, 7.342], [2.085, 9.97, 10.498], [6.308, 6.172, 11.074], [3.179, 0.648, 2.472], [4.771, 7.322, 3.77], [9.8, 6.269, 7.606], [5.334, 3.523, 6.169], [8.161, 9.509, 2.576]], "Ca": [[4.742, 8.474, 7.721], [7.776, 5.15, 3.707], [7.507, 9.08, 9.089], [0.596, 2.537, 10.256]], "O": [[4.276, 1.655, 7.829], [1.258, 11.039, 4.19], [10.796, 1.126, 3.023], [7.358, 9.901, 5.071], [10.931, 8.813, 2.625], [10.007, 9.703, 8.072], [7.96, 0.807, 3.236], [1.133, 6.644, 7.338], [3.877, 5.3, 7.955], [1.216, 3.871, 3.195], [1.139, 1.998, 5.421], [6.054, 11.261, 9.145], [3.146, 7.449, 6.192], [6.788, 0.312, 0.744], [0.912, 10.76, 1.573], [4.843, 10.509, 6.507], [4.571, 1.728, 10.727], [1.028, 4.528, 0.319], [5.393, 2.192, 2.1], [9.759, 2.344, 4.918], [4.513, 10.472, 0.104], [2.513, 3.427, 9.282], [10.526, 0.685, 9.808], [6.115, 8.458, 1.23], [10.987, 9.376, 10.852], [3.674, 8.049, 0.461], [8.801, 5.013, 11.327], [10.841, 6.19, 10.091], [3.593, 3.652, 1.476], [9.781, 3.629, 7.254], [6.534, 3.808, 0.482], [8.431, 7.124, 9.803], [9.488, 8.258, 5.786], [4.537, 4.466, 10.422], [10.563, 11.229, 5.84], [9.884, 0.295, 0.915], [2.079, 0.795, 9.365], [7.245, 7.276, 4.263], [1.003, 7.447, 0.583], [6.537, 0.988, 6.339], [5.463, 8.514, 10.011], [2.605, 6.02, 2.315], [8.568, 10.773, 10.252], [3.624, 2.686, 4.202], [8.68, 2.211, 10.878], [0.746, 8.939, 6.101], [8.753, 3.358, 2.267], [2.326, 8.694, 2.893], [2.395, 6.07, 9.904], [2.341, 4.712, 5.583], [6.887, 8.032, 7.178], [9.909, 5.096, 4.975], [7.729, 3.872, 5.564], [5.484, 4.815, 3.648], [2.444, 9.04, 8.123], [5.455, 11.293, 3.569], [9.561, 7.345, 0.803], [0.838, 1.767, 0.841]], "Si": [[11.361, 0.67, 1.531], [9.425, 6.423, 10.875], [9.224, 0.722, 10.901], [9.353, 3.761, 5.708], [1.797, 8.112, 6.991], [3.318, 4.839, 9.446], [5.021, 8.907, 0.14]]}}, "structure_relaxed_by_dft": {"cubic_cell_side_angstrom": 11.414, "positions_angstrom": {"Al": [[2.455, 7.565, 1.584], [10.488, 9.562, 6.356], [7.713, 8.278, 5.628], [10.219, 10.304, 9.652], [5.668, 0.27, 10.832], [6.097, 11.052, 5.194], [8.237, 3.514, 0.597], [0.952, 9.761, 3.086], [4.595, 3.495, 2.983], [9.204, 1.999, 3.259], [6.466, 0.845, 2.391], [11.413, 0.896, 4.711], [5.457, 0.387, 7.599], [0.966, 6.03, 10.895], [10.944, 8.424, 0.904], [2.626, 5.799, 6.83], [3.41, 1.88, 9.328], [4.935, 3.184, 0.328], [2.012, 4.42, 1.754], [1.998, 3.289, 4.643]], "Ba": [[0.421, 6.359, 4.098], [2.247, 0.048, 6.717], [8.945, 1.147, 7.347], [2.081, 9.961, 10.5], [6.303, 6.185, 11.117], [3.191, 0.626, 2.436], [4.779, 7.321, 3.761], [9.812, 6.282, 7.607], [5.333, 3.523, 6.168], [8.164, 9.502, 2.582]], "Ca": [[4.743, 8.476, 7.724], [7.773, 5.148, 3.703], [7.508, 9.079, 9.074], [0.6, 2.53, 10.259]], "O": [[4.274, 1.649, 7.829], [1.259, 11.066, 4.192], [10.801, 1.124, 3.021], [7.361, 9.898, 5.077], [10.934, 8.81, 2.645], [10.014, 9.71, 8.065], [7.967, 0.817, 3.242], [1.131, 6.653, 7.347], [3.874, 5.3, 7.963], [1.224, 3.872, 3.199], [1.131, 2.013, 5.442], [6.07, 11.274, 9.142], [3.142, 7.449, 6.192], [6.805, 0.323, 0.737], [0.902, 10.742, 1.58], [4.852, 10.507, 6.504], [4.58, 1.734, 10.722], [1.026, 4.529, 0.323], [5.398, 2.193, 2.098], [9.794, 2.339, 4.917], [4.521, 10.491, 0.107], [2.518, 3.426, 9.29], [10.521, 0.683, 9.81], [6.109, 8.465, 1.243], [10.987, 9.38, 10.856], [3.665, 8.071, 0.469], [8.801, 5.031, 11.343], [10.842, 6.209, 10.101], [3.59, 3.642, 1.478], [9.775, 3.623, 7.266], [6.541, 3.815, 0.488], [8.418, 7.133, 9.807], [9.49, 8.256, 5.787], [4.539, 4.471, 10.443], [10.558, 11.234, 5.834], [9.878, 0.294, 0.919], [2.08, 0.788, 9.372], [7.265, 7.272, 4.246], [0.997, 7.453, 0.597], [6.537, 0.987, 6.334], [5.468, 8.525, 10.02], [2.615, 6.02, 2.308], [8.566, 10.769, 10.251], [3.623, 2.676, 4.207], [8.682, 2.219, 10.884], [0.744, 8.942, 6.087], [8.777, 3.359, 2.263], [2.329, 8.7, 2.907], [2.393, 6.074, 9.916], [2.337, 4.713, 5.588], [6.878, 8.02, 7.166], [9.907, 5.095, 4.99], [7.736, 3.832, 5.542], [5.486, 4.813, 3.642], [2.447, 9.056, 8.114], [5.467, 11.294, 3.558], [9.554, 7.371, 0.801], [0.845, 1.749, 0.835]], "Si": [[11.361, 0.657, 1.532], [9.422, 6.44, 10.88], [9.215, 0.721, 10.907], [9.36, 3.748, 5.71], [1.796, 8.12, 6.986], [3.322, 4.842, 9.46], [5.018, 8.923, 0.145]]}}, "run_times": ["melt and quench on the learned potential PET-MAD-S 1.6 (with VASP's single points, to correct its pressure), 6 runs (99 to 101 atoms): 3,459 to 3,649 s each on 4 vCPUs (Intel Xeon).", "r²SCAN+rVV10 relaxation in VASP, 6 runs (99 to 101 atoms): 248 to 755 s each on 16 vCPUs (AMD EPYC, Intel Xeon).", "r²SCAN response to a field in VASP, 4 runs (99 to 101 atoms): 1,194 to 1,779 s each on 16 vCPUs (AMD EPYC, Intel Xeon).", "r²SCAN+rVV10 force constants in VASP, 4 runs (99 to 101 atoms): 480 to 878 s each on 16 vCPUs (AMD EPYC, Intel Xeon).", "r²SCAN+rVV10 elastic constants in VASP, 6 runs (99 to 101 atoms): 699 to 1,155 s each on 16 vCPUs (AMD EPYC, Intel Xeon).", "HSE06 levels in VASP, 4 runs (99 to 101 atoms): 233 to 326 s each on 16 vCPUs (AMD EPYC, Intel Xeon).", "r²SCAN optical spectrum in VASP, 4 runs (99 to 101 atoms): 517 to 792 s each on 16 vCPUs (AMD EPYC, Intel Xeon)."]}